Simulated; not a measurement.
{"formula": "Y2In3NpTe6", "space_group": "C2/m", "property": "relaxed structure and formation energy", "method": {"name": "r²SCAN+rVV10", "program": "dft", "known_error": "On compounds of Pa to Cm in our tests, with or without rVV10, it missed over 50 measured formation enthalpies by 0.07 to 0.08 eV per atom and 147 volumes by 2.2% on average."}, "notes": ["A learned potential took the relaxation's first steps, and DFT finished it. No distortion of lower symmetry was looked for, except any that an order of spins or orbitals brings, so the crystal may be unstable against one.", "The values with spin–orbit coupling rest on a further run, with no atom moved and the spins started along c. All the others leave it out. With Pa to Cm we haven't tested the coupling's effect on the formation energy against measurement, and it can differ much between functionals and between programs.", "The hull is built from a list of measured and predicted phases of these elements, in the same method. Most of those were relaxed by a learned potential and then loosely by DFT, which in a few left the potential's cell as it was.", "In our tests the cohesive energies of 22 transition metals missed by 0.4 eV per atom on average, and a compound carries its elements' errors in proportion.", "In our tests the cohesive energies of Th to Cm missed by up to 1 eV per atom.", "A label such as In1 counts that element's sites, in the structure's order.", "Our list of phases has no other structure of this formula, so none was compared.", "A partly filled 5f shell has several states in r²SCAN, and a calculation can end in one that is up to 0.1 eV per atom above the lowest, with another gap and another ranking of the magnetic orders.", "The moments on neptunium are the spins alone, without the orbital moment, which opposes the spin and is usually as large or larger. The real moments on neptunium, and their order, may be quite different, or they may vanish.", "Neptunium has no stable isotope, so this crystal is radioactive.", "Its gap is called direct or indirect in the zone of the magnetic cell, which is twice as large as the crystal's primitive cell and folds its bands.", "Its band edges weren't searched for again with spin–orbit coupling, so its gap with that may be too wide. Its two gaps alone don't show whether spin–orbit coupling has inverted the bands.", "r²SCAN+rVV10 can choose the wrong magnetic order, or give one to a crystal that really has none."], "caution": "Some of these results are doubtful; see the notes after them.", "values": {"formation_energy_eV_per_atom": -1.067, "energy_above_hull_meV_per_atom": null, "cohesive_energy_eV_per_atom": 4.11, "band_gap_eV": 0.25, "gap_is_direct": true, "least_direct_gap_eV": 0.25, "density_g_per_cm3": 6.24, "volume_Å3_per_atom": 33.81, "magnetic_order": "antiferromagnetic", "kind_of_order_is_decided_in_this_method": false, "net_moment_μB_per_formula_unit": 0.0, "formation_energy_with_spin_orbit_eV_per_atom": -1.04, "band_gap_with_spin_orbit_eV": 0.17, "dimensions_of_bonding": 3, "is_polar": false, "nearest_neighbours_Å": {"Y–Te": 3.09, "Np–Te": 3.15, "In–Te": 3.35}, "neighbours": {"Y": "6 Te (2 at 3.09 and 4 at 3.10 Å) [YTe₆ octahedron]", "In1": "6 Te (2 at 3.35 and 4 at 3.39 Å) [InTe₆ octahedron, angles 81 to 99°]", "In2": "6 Te (2 at 3.36, 2 at 3.39 and 2 at 3.40 Å) [InTe₆ octahedron, angles 81 to 100°]", "Np": "6 Te at 3.15 Å [NpTe₆ octahedron]", "Te1": "2 Y at 3.09 Å, 1 Np at 3.15 Å and 3 In (1 at 3.35 and 2 at 3.39 Å)", "Te2": "2 Y at 3.10 Å, 1 Np at 3.15 Å and 3 In (1 at 3.36, 1 at 3.39 and 1 at 3.40 Å)"}, "lowest_mixture_of_other_formulas": null, "energy_above_that_mixture_meV_per_atom": null}, "structure": {"cell": {"a": 7.643, "b": 13.226, "c": 8.419, "beta": 107.58}, "sites": [["Y", "4g", 0, 0.1668, 0], ["In", "2c", 0, 0, 0.5], ["In", "4h", 0, 0.3348, 0.5], ["Np", "2b", 0, 0.5, 0], ["Te", "4i", 0.2343, 0, 0.2217], ["Te", "8j", 0.2444, 0.3305, 0.2238]], "relaxed_in": "r²SCAN+rVV10", "before_relaxation": {"source": "a calculated one from the Alexandria database", "space_group": "C2/m", "cell": {"a": 7.684, "b": 13.274, "c": 8.503, "beta": 107.42}, "sites": [["Y", "4g", 0, 0.1662, 0], ["In", "2c", 0, 0, 0.5], ["In", "4h", 0, 0.3334, 0.5], ["Np", "2b", 0, 0.5, 0], ["Te", "4i", 0.2369, 0, 0.2202], ["Te", "8j", 0.2421, 0.3318, 0.2205]]}}, "notes_on_the_results": {"notes": ["Through its 6 Te, Y shares edges with 3 Y, 6 In and 3 Np, and corners with 6 In. Through its 6 Te, each In shares edges with 4 Y, 6 In and 2 Np, and corners with 4 Y and 2 Np. Through its 6 Te, Np shares edges with 6 Y and 6 In, and corners with 6 In.", "The formation energy is relative to hcp Y (ferromagnetic in r²SCAN+rVV10, unlike the real metal; the moments lower that metal by about 40 meV per Y atom), fcc In, α-Np and trigonal Te.", "The magnetic order is undecided, since the lowest states are too close to rank with confidence. The spins lie 7.6 Å or more apart and hardly couple, so they would be paramagnetic at all but the lowest temperatures.", "In r²SCAN+rVV10, a gap as narrow as this crystal's is often half the real one, or less."]}, "run_times": {"relaxation_and_ground_state": ["The learned potential PET-OMat, first guess at the structure, which DFT may not use (12 atoms): 10 s on 4 vCPUs (AMD EPYC).", "r²SCAN+rVV10 single point (12 atoms, 3×3×3 k-mesh, spin-polarised): 1.9 min on 4 vCPUs (Intel Xeon).", "r²SCAN+rVV10 single point, 11 runs (spin-polarised): from 24 s (12 atoms, 40 k-points, light settings) to 89 s (24 atoms, 18 k-points, light settings) on 16 vCPUs (Intel Xeon), summing to 9.2 min.", "r²SCAN+rVV10 relaxation, with its SCF unconverged, 2 runs (48 k-points, spin-polarised): 3.8 min (12 atoms, 2 steps) and 18 min (24 atoms, 3 steps) on 16 vCPUs (Intel Xeon).", "r²SCAN+rVV10 relaxation, 3 runs (12 atoms, spin-polarised): from 1.8 min (100 k-points, 4 steps) to 25 min (48 k-points, 7 steps) on 16 vCPUs, summing to 30 min.", "r²SCAN+rVV10 relaxation (24 atoms, 48 k-points, spin-polarised, 4 steps): 47 min on 32 vCPUs (Intel Xeon).", "r²SCAN+rVV10 single point with band energies, with its SCF unconverged, 3 runs (24 atoms, 48 k-points, spin-polarised): from 7.2 min (bands at 15 k-points) to 22 min (bands at 36 k-points) on 16 vCPUs, summing to 48 min.", "r²SCAN+rVV10 single point with band energies, 3 runs (24 atoms, 48 k-points, spin-polarised): from 30 min (bands at 36 k-points) to 32 min (bands at 117 k-points) on 32 vCPUs (Intel Xeon), summing to 93 min.", "r²SCAN+rVV10 single point with band energies (24 atoms, 18 k-points, bands at 12 k-points, spin-polarised): 16 min on 16 vCPUs (Intel Xeon).", "r²SCAN+rVV10+SOC single point with band energies (24 atoms, 18 k-points, bands at 12 k-points): 16 min on 16 vCPUs (AMD EPYC).", "Together these used 112 vCPU-hours."]}}